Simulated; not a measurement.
{"formula": "LaNi2Zn9", "space_group": "I4_1/amd", "property": "Bader charges", "method": {"name": "r²SCAN, with Bader's analysis of the density", "program": "our DFT code", "known_error": "In our tests on over 100 crystals, our DFT code's and VASP's mean charges of an element differed by 0.01 e in the median, and by about 0.3 e at most, in perchlorates, where our DFT code's match a calculation with all the electrons."}, "notes": ["Sites are numbered by element in the order of the structure's list, and are given only where an element's atoms differ by 0.05 e or more.", "A Bader charge is not an oxidation state: in a salt it's usually smaller, and in an alloy it also counts how the atoms share the space.", "Our own script averages the atoms' charges, and gives any maximum of the density on a bond between two like atoms of a non-metal or metalloid to those atoms.", "Electrons between the atoms, as in an electride, count as an atom's unless the density has a maximum there."], "structure": {"origin_choice": 2, "cell": {"a": 10.347, "c": 6.727}, "sites": [["La", "4a", 0, 0.75, 0.125], ["Ni", "8d", 0, 0, 0.5], ["Zn", "4b", 0, 0.25, 0.375], ["Zn", "32i", 0.1231, 0.0456, 0.1917]], "relaxed_in": "r²SCAN", "starting_structure": "a calculated one from the Alexandria database"}, "values": {"mean_charges_e": {"La": 1.47, "Ni": -0.47, "Zn": -0.06}, "charges_of_unlike_sites_e": {"Zn1": 0.13, "Zn2": -0.08}, "mean_basin_volumes_Å3": {"La": 22.0, "Ni": 14.0, "Zn": 14.5}}, "ground_state": {"method": "r²SCAN", "program": "our DFT code", "energy_above_hull_meV_per_atom": 0, "magnetic_order": "none"}, "run_times": {"this_property": ["Our DFT code, r²SCAN single point with Bader charges (24 atoms, 256 k-points): 31 s on 16 vCPUs (AMD EPYC)."]}}